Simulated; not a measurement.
{"formula": "C19H16BrP", "space_group": "P2_1", "property": "refractive index and optical absorption", "method": {"name": "r²SCAN+rVV10 by independent particles, moved to HSE06's gap, without excitons, local fields, phonons or spin–orbit coupling", "program": "dft", "known_error": "In our tests on three crystals of molecules or rare-gas atoms the refractive index was 6 to 9% too high, partly because their relaxed cells are denser than the measured ones."}, "notes": ["Local fields, which are strong in a molecule or a molecular ion, would lower the index most along its bonds, and can halve the birefringence.", "The onsets rest on HSE06's gap, which is too narrow in such crystals, and leave out excitons, which lower a real edge and so take back much of that error, or reverse it. In our two tests, that gap lay 0.3 and 0.4 eV above the measured edge of absorption.", "Coordinates of k are in the reciprocal axes of the conventional cell.", "The remaining notes are on the crystal's structure and ground state.", "In a crystal of molecules, the gap in r²SCAN+rVV10 was typically 35 to 45% narrower than by G₀W₀ in our tests."], "structure": {"cell": {"a": 10.057, "b": 6.897, "c": 10.754, "beta": 101.16}, "sites": [["C", "2a", 0.0056, 0, 0.323], ["C", "2a", 0.0268, 0.6931, 0.6606], ["C", "2a", 0.0715, 0.3211, 0.4], ["C", "2a", 0.1259, 0.2945, 0.0721], ["C", "2a", 0.1373, 0.9354, 0.3672], ["C", "2a", 0.1726, 0.4955, 0.1297], ["C", "2a", 0.1891, 0.1304, 0.8709], ["C", "2a", 0.1909, 0.2766, 0.9576], ["C", "2a", 0.2045, 0.2577, 0.4443], ["C", "2a", 0.2362, 0.0631, 0.4268], ["C", "2a", 0.2584, 0.5784, 0.0427], ["C", "2a", 0.2654, 0.1534, 0.7751], ["C", "2a", 0.2658, 0.4456, 0.9448], ["C", "2a", 0.3271, 0.7506, 0.0468], ["C", "2a", 0.341, 0.4752, 0.8469], ["C", "2a", 0.3418, 0.3167, 0.7609], ["C", "2a", 0.4006, 0.7891, 0.9507], ["C", "2a", 0.4068, 0.659, 0.8547], ["C", "2a", 0.422, 0.3139, 0.6575], ["H", "2a", 0.0153, 0.2846, 0.0459], ["H", "2a", 0.0444, 0.471, 0.4136], ["H", "2a", 0.0713, 0.3999, 0.7225], ["H", "2a", 0.0872, 0.5903, 0.1367], ["H", "2a", 0.1297, 0.7436, 0.6946], ["H", "2a", 0.1343, -0.0038, 0.8763], ["H", "2a", 0.1578, 0.1775, 0.14], ["H", "2a", 0.1633, 0.7847, 0.3552], ["H", "2a", 0.2321, 0.4809, 0.2257], ["H", "2a", 0.2677, 0.035, 0.7091], ["H", "2a", 0.2565, 0.5679, 0.5525], ["H", "2a", 0.3246, 0.8586, 0.1198], ["H", "2a", 0.3388, 0.0104, 0.4599], ["H", "2a", 0.4415, 0.1641, 0.6333], ["H", "2a", 0.4517, 0.927, 0.9503], ["H", "2a", 0.4793, 0.8823, 0.3142], ["P", "2a", 0.3388, 0.4299, 0.5055], ["Br", "2a", 0.4951, 0.2555, 0.2689]], "relaxed_in": "r²SCAN+rVV10", "starting_structure": "a measured one from the Crystallography Open Database"}, "values": {"refractive_index_at_long_wavelengths": 1.92, "electronic_permittivity": 3.68, "refractive_index_at_589_nm": 2.0, "refractive_index_at_589_nm_by_polarisation": {"at 42° from a": 1.86, "at 31° from c": 2.06, "along b": 2.08}, "birefringence_at_long_wavelengths": 0.184, "birefringence_at_589_nm": 0.22, "abbe_number": 13, "onset_of_direct_absorption_at_1_per_μm_eV": 3.43, "onset_above_band_gap_eV": 0.07, "onset_of_direct_absorption_at_10_per_μm_eV": 3.53, "direct_absorption_at_589_nm_per_μm": 0, "efficiency_of_an_ideal_solar_cell_0.5_μm_thick_by_direct_absorption_percent": 1.6}, "ground_state": {"method": "r²SCAN+rVV10", "program": "dft", "energy_above_hull_meV_per_atom": 184, "magnetic_order": "none"}, "notes_on_the_results": {"notes": ["Every transition is moved up by 0.64 eV, which makes the least direct gap 3.37 eV, as in HSE06. That is also its band gap.", "The transition across r²SCAN+rVV10's least direct gap, at the zone-boundary point k = (0.5, 0, −0.5), is weak: its Kane energy 2|p|²/m is 0.08 eV, as a mean over polarisations. The first transition at that point whose mean Kane energy is 1 eV or more lies 0.08 eV higher.", "Some polarisation reaches 1 per μm at 3.42 eV, and at 3.63 eV all of them do, a spread of 0.21 eV. The first polarisation lies at 22° from c and the last along b, 90° apart.", "Up to 10 eV, the mean ε₂, smoothed by 0.1 eV, has 5 peaks, of which the lowest in energy and the most prominent are 2.7 at 3.8 eV, 3.6 at 4.8 eV, 4.2 at 5.6 eV and 1.8 at 8.4 eV."]}, "run_times": {"this_property": ["HSE06 single point with band energies (74 atoms, 18 k-points, bands at 6 k-points): 62 s on 32 vCPUs (Intel Xeon).", "r²SCAN+rVV10 single point with independent-particle optics (74 atoms, 24 k-points, 282 bands, k·p interpolation between the k-points): 70 s on 16 vCPUs (AMD EPYC).", "r²SCAN+rVV10 single point with independent-particle optics (74 atoms, 24 k-points, 1 k-point for the optics, 103 empty bands): 39 s on 16 vCPUs (AMD EPYC).", "Together these used 62 vCPU-minutes."]}}